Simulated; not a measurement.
{"formula": "Ti2TaW6", "space_group": "C2/m", "property": "electric field gradients and quadrupole couplings", "method": {"name": "r²SCAN", "program": "dft", "known_error": "In our tests on 74 crystals, 83 quadrupole couplings of various elements lay typically 10% from the measured ones, and within 25% four times in five, though small ones can be far off."}, "notes": ["The gradients are for atoms at rest. Vzz is the tensor's principal value of largest size. A coupling is the size of eQVzz/h, for the isotope's tabulated quadrupole moment Q (Stone, IAEA, INDC(NDS)-0833, 2021). A site's number counts its element's sites in the structure's order.", "Spin–orbit coupling is left out, which can move the gradients at and beside Ta and W. In our tests it moved some heavy elements' by next to nothing, and Bi's in Bi₂Se₃ by over half.", "We haven't compared a gradient at W1, W2 and W3 with measurement, so the known error doesn't cover it."], "caution": "Some of these results are doubtful; see the notes after them.", "structure": {"cell": {"a": 13.127, "b": 4.473, "c": 5.274, "beta": 110.83}, "sites": [["Ti", "4i", 0.1139, 0, 0.567], ["Ta", "2a", 0, 0, 0], ["W", "4i", 0.2253, 0, 0.124], ["W", "4i", 0.3345, 0, 0.6716], ["W", "4i", 0.4458, 0, 0.226]], "relaxed_in": "r²SCAN", "starting_structure": "a calculated one from the Alexandria database"}, "values": {"sites": {"Ti": {"Vzz_1e21_V_per_m2": -1.27, "asymmetry": 0.83, "Vzz_axis": "along b", "isotope": "49Ti", "quadrupole_coupling_size_MHz": 7.57, "highest_NQR_line_MHz": 1.5}, "Ta": {"Vzz_1e21_V_per_m2": 10.7, "asymmetry": 0.51, "isotope": "181Ta", "quadrupole_coupling_size_MHz": 818, "highest_NQR_line_MHz": 171}, "W1": {"Vzz_1e21_V_per_m2": -4.78, "asymmetry": 0.94}, "W2": {"Vzz_1e21_V_per_m2": -4.97, "asymmetry": 0.27}, "W3": {"Vzz_1e21_V_per_m2": 12.0, "asymmetry": 0.53}}}, "ground_state": {"method": "r²SCAN", "program": "dft", "energy_above_hull_meV_per_atom": 29, "magnetic_order": "none"}, "notes_on_the_results": {"notes": ["At Ta, W1, W2 and W3, a coarser mesh of k-points may change the gradient by up to a quarter, or by 0.04 × 10²¹ V/m² where it is small.", "Where the asymmetry is near 1, Vzz's sign and axis say little."]}, "run_times": {"this_property": ["r²SCAN single point with electric field gradients, 2 runs (9 atoms): 20 s (1,296 k-points) and 28 s (2,880 k-points) on 16 vCPUs (AMD EPYC)."]}}